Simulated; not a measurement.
{"formula": "SrCeI4", "space_group": "C2/c", "property": "orbital make-up of the electronic states", "method": {"name": "r²SCAN+U (U = 1 eV on Ce), with Löwdin's projections of the states", "program": "dft", "known_error": "We haven't tested it with a U on an f shell, and without a U another choice of orbitals often changes a share by 10 to 60% of itself, and typically moves a centre by 0.1 eV, or by 0.3 for an early metal's d and 0.7 for a metal's p."}, "notes": ["The DFT code projects the states on free atoms' orbitals, made orthogonal by Löwdin's method, and our own script averages over energy, so counts and shares are approximate.", "A shell's centre is the mean energy of the middle 80% of its filled states, over all its element's atoms, and its marks are the means around their 10% and 90% points. Its count includes its share of the bonds, so a formally empty shell has one too.", "Energies are from the Fermi level, and states are counted down to −12 eV, or −17 for Ce 5d and I 5p. A shell may have gaps between its marks, so its centre is a mean and needn't be a level. Weight in a distant band can pull a mark far out, and the centre too.", "The U lowers the filled states of the shell that it acts on and raises the empty ones, so these figures depend on its size.", "Densities of states are of both spins, and are converged to about 5%, except beside narrow peaks and in dips. Those at the Fermi level are averaged over about 0.1 eV, so beside a steep edge they take in its tail.", "The rest of the states lies in shells that aren't named, such as most elements' outer s, or in no orbital, as between the atoms. Most metals' empty p shells aren't projected on, so their neighbours' counts and shares take in part of that weight.", "The empty d shell of Sr is projected on for the shares, and not for the counts.", "The d shells of Sr and Ce are wide enough to take in part of the neighbours' states, so their weight in the filled states and at the Fermi level can be too high.", "These states are calculated without spin–orbit coupling, which would split Ce 4f and I 5p.", "The remaining notes are on the crystal's structure and ground state.", "r²SCAN+U can choose the wrong magnetic order, or give one to a crystal that really has none."], "caution": "The crystal's structure or ground state is in some doubt; see the notes after the results.", "structure": {"cell": {"a": 10.352, "b": 15.007, "c": 7.533, "beta": 124.67}, "sites": [["Sr", "4e", 0, 0.1356, 0.25], ["Ce", "4e", 0, 0.5012, 0.25], ["I", "8f", 0.1233, 0.3223, 0.5884], ["I", "8f", 0.1943, 0.0614, 0.7611]], "relaxed_in": "r²SCAN+U (U = 1 eV on Ce)", "starting_structure": "a measured one from the Crystallography Open Database"}, "values": {"filled_shells": {"Ce 5d": {"electrons_per_atom": 1.8, "centre_eV": null, "lower_mark_eV": null, "upper_mark_eV": -0.6}, "Ce 4f": {"electrons_per_atom": 1.4, "centre_eV": -1.02, "lower_mark_eV": -1.8, "upper_mark_eV": -0.1}, "I 5p": {"electrons_per_atom": 5.5, "centre_eV": -4.66, "lower_mark_eV": -5.8, "upper_mark_eV": -3.6}}, "states_at_the_fermi_level_per_eV_per_atom": 0.5, "mean_states_per_eV_per_atom_in_ranges_from_the_fermi_level": {"−1.5 to 0 eV": 0.22, "−0.3 to 0 eV": 0.27, "0 to 0.3 eV": 0.28, "0 to 1.5 eV": 0.91}, "shares_at_the_fermi_level_percent": {"Ce 4f": 85, "Ce 5d": 12, "I 5p": 1, "the rest": 2}, "states_at_the_fermi_level_per_eV_per_atom_of_its_element": {"Sr 4d": 0.014, "Ce 5d": 0.36, "Ce 4f": 2.57, "I 5p": 0.007}}, "ground_state": {"method": "r²SCAN+U", "program": "dft", "energy_above_hull_meV_per_atom": 0, "magnetic_order": "antiferromagnetic", "kind_of_order_is_decided_in_this_method": false}, "notes_on_the_results": {"notes": ["Part of Ce 5d lies far down, among the s bands, which pull its lower mark down to −10.7 eV, and can pull its centre too, which comes out at −3.86 eV, so neither is given as a value.", "Within 1.5 eV of the Fermi level the density of states, per eV and atom and averaged over about 0.1 eV, is highest (2.26) at +1.35 eV. Unaveraged, it is under 0.002, as in a gap or a very light band, from about −0.72 to −0.28 eV.", "The remaining notes are on the crystal's structure and ground state.", "The magnetic order is undecided, since the lowest states are too close to rank with confidence.", "An order of the f orbitals shifts atoms by up to 0.01 Å, which is averaged out in the structure that is given.", "The electrons with a U may settle in several states, and this is the lowest that a search found in this cell.", "The crystal comes out as a metal with its U, which suits insulators: a U favours moments, and an order of charges or orbitals that would open a gap can be missed."]}, "run_times": {"this_property": ["r²SCAN+U single point with density of states, 2 runs (24 atoms, 75 k-points, 360-point k-mesh for the density of states, spin-polarised): 12 to 13 min each on 16 vCPUs (AMD EPYC).", "Of these, the runs added for the analysis of the shells (methods run: r²SCAN+U) used 3.2 vCPU-hours.", "Of these, the runs added for the analysis of the Fermi level (methods run: r²SCAN+U) used 3.4 vCPU-hours.", "A calculation may also rest on runs that weren't added for it."]}}